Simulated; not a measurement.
{"formula": "Tl3Sr2PaO6", "space_group": "C2/m", "property": "effective masses", "method": {"name": "r²SCAN without spin–orbit coupling or phonons, as the bare bands' conductivity masses, averaged over each edge's carriers at 300 K", "program": "The DFT code and BoltzTraP2 26.3.1", "known_error": "We have no test on f bands, whose masses depend strongly on the functional."}, "notes": ["A carrier's mass is the harmonic mean over directions.", "The distance to the next band is the least at one k-point, among the states within 0.1 eV of the edge.", "In reality an actinide's 5f bands are much changed by spin–orbit coupling and by correlation, which are left out, so the figures for any edge that is made of them are only a rough guide.", "Coordinates of k are in the reciprocal axes of the conventional cell.", "The remaining notes are on the crystal's structure and ground state.", "Few compounds of Pa have been made, so a missing competing phase is likelier than usual.", "Where empty 5f levels set the gap, that in r²SCAN can be far narrower than a hybrid functional's, and we haven't tested it against measurement.", "With spin–orbit coupling a gap in r²SCAN is usually too narrow, so it needn't be nearer the real one than the gap without."], "values": {"electron_mass_mₑ": 0.64, "electron_masses_by_direction_mₑ": {"at 6° from a": 0.3, "along b": 1.1, "at 6° from the normal to the ab plane": 2.6}, "electron_density_of_states_mass_mₑ": 0.98, "effective_density_of_conduction_states_at_300_K_per_cm3": 2.4e+19, "conduction_bottom_at": "zone-boundary point k = (0, 1, 0.5)", "distance_to_the_next_conduction_band_eV": 0.89, "hole_mass_mₑ": 1.2, "hole_masses_by_direction_mₑ": {"at 7° from the normal to the ab plane": 0.86, "along b": 0.94, "at 7° from a": 2.7}, "hole_density_of_states_mass_mₑ": 2.9, "effective_density_of_valence_states_at_300_K_per_cm3": 1.3e+20, "valence_top_at": "near k = (0.15, 0, −0.07)", "distance_to_the_next_valence_band_eV": 0.08}, "structure": {"cell": {"a": 6.384, "b": 11.02, "c": 6.692, "beta": 107.97}, "sites": [["Tl", "2a", 0, 0, 0], ["Tl", "4g", 0, 0.3371, 0], ["Sr", "4h", 0, 0.1671, 0.5], ["Pa", "2d", 0, 0.5, 0.5], ["O", "4i", 0.2724, 0, 0.6986], ["O", "8j", 0.206, 0.3554, 0.676]], "relaxed_in": "r²SCAN", "starting_structure": "a calculated one from the Alexandria database"}, "ground_state": {"method": "r²SCAN", "program": "dft", "energy_above_hull_meV_per_atom": 58, "magnetic_order": "none"}, "notes_on_the_results": {"notes": ["The valence band comes within 0.02 eV of its top at Γ too."]}, "run_times": {"this_property": ["r²SCAN single point with band energies, 5 runs (12 atoms, 36 k-points): from 13 s to 20 s (both of those: bands at 320 k-points) on 16 vCPUs (Intel Xeon), summing to 86 s.", "r²SCAN single point with band energies (12 atoms, 36 k-points, bands at 1 k-point): 11 s on 4 vCPUs (Intel Xeon).", "BoltzTraP2, band interpolation and Boltzmann transport (12 atoms, 4 bands, 598 irreducible k-points): 7 s on 4 vCPUs (AMD EPYC).", "Together these used 24 vCPU-minutes."]}}